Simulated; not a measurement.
{"formula": "Na3GaS3", "space_group": "P2_1/c", "property": "band gap's change with temperature", "method": {"name": "the non-adiabatic theory of Allen, Heine and Cardona, with r²SCAN's electrons and harmonic phonons from displaced atoms in a supercell", "program": "VASP 6.6.1, with our DFT code for the Born charges and the electronic permittivity; UPET 0.3.1 for the learned potentials; phonopy 4.13.0 to test the phonons; and our own scripts for the force constants, the longest polar waves and Fröhlich's estimate", "known_error": "In our tests on tetrahedral group IV, III–V and II–VI semiconductors, 12 slopes near 300 K were typically 12% off measurement, mostly too gentle, and 15 zero-point shifts 40% off (most against the values in Miglio et al., arXiv:2011.12765), mostly too large in size, but other crystals may err far more: in LiH the method missed nearly all of the gap's measured fall from 0 to 300 K."}, "notes": ["Each shift, and each change of the cell, is from the static crystal, whose atoms are at rest. A band edge's shift is positive upward in energy. The edges' wave vectors are the ground state's, and a real or warm crystal may order its valleys otherwise. Excitons, spin–orbit coupling and the phonons' anharmonicity are left out.", "The phonons were calculated in one supercell, of 112 atoms and with one wave vector for its electrons, and interpolated to a mesh of 10×12×6, with a correction for longer polar waves.", "A broadening of the levels by 20 meV leaves the polar phonons' part of the slope unsure by about 20%, and usually too steep.", "Fröhlich's binding, αħω, is what the field of the polar phonons alone would give a carrier at its band edge, and is only for comparison. Its mass is the square of the mean of √m over directions and over the edge's bands, a polar phonon's energy from the edge.", "A band edge's k is in the reciprocal vectors of the cell that is given.", "The remaining notes are on the crystal's structure and ground state.", "The gap in r²SCAN is typically 20 to 30% too narrow, by our tests."], "caution": "Some of these results are doubtful; see the notes after them.", "values": {"slope_at_300_K_meV_per_K": null, "zero_point_shift_meV": null, "shift_at_300_K_meV": null, "change_from_0_to_300_K_meV": null, "band_gap_at_300_K_in_r²SCAN_eV": null, "by_vibrations_at_a_fixed_lattice": {"slope_at_300_K_meV_per_K": -1.22, "zero_point_shift_meV": -296, "shift_at_300_K_meV": -540}, "valence_edge_at_a_fixed_lattice": {"at": "a point near k = (0.38, 0.03, −0.3)", "slope_at_300_K_meV_per_K": 0.69, "zero_point_shift_meV": 185, "shift_at_300_K_meV": 320}, "conduction_edge_at_a_fixed_lattice": {"at": "Γ", "slope_at_300_K_meV_per_K": -0.53, "zero_point_shift_meV": -110, "shift_at_300_K_meV": -220}, "frohlich_coupling": {"hole": 5.3, "electron": 2.1}, "frohlich_binding_meV": {"hole": 158, "electron": 61}, "frohlich_mass_m_e": {"hole": 2.1, "electron": 0.31}, "mean_electronic_permittivity": 3.7, "mean_static_permittivity": 9.6, "mean_polar_phonon_meV": 30, "mean_phonon_meV": 22, "rms_displacement_along_one_axis_pm": {"Na": {"0 K": 7.7, "300 K": 16.6}, "S": {"0 K": 6.2, "300 K": 14.4}, "Ga": {"0 K": 4.6, "300 K": 11.9}}}, "structure": {"cell": {"a": 7.17, "b": 6.903, "c": 14.47, "beta": 118.94}, "sites": [["Na", "4e", 0.0672, 0.0365, 0.29], ["Na", "4e", 0.2722, 0.5044, 0.6104], ["Na", "4e", 0.3076, 0.0043, 0.6012], ["Ga", "4e", 0.332, 0.6416, 0.4168], ["S", "4e", 0.0491, 0.7447, 0.9258], ["S", "4e", 0.3431, 0.7417, 0.2725], ["S", "4e", 0.3538, 0.1969, 0.9302]], "relaxed_in": "r²SCAN", "starting_structure": "a calculated one from the Materials Project"}, "ground_state": {"method": "r²SCAN", "program": "our DFT code", "energy_above_hull_meV_per_atom": 0, "band_gap_eV": 3.5, "magnetic_order": "none"}, "notes_on_the_results": {"notes": ["The thermal expansion is left out, since in the learned potential PET-OMAD, which relaxes the structure in place of DFT, some modes change so steeply with strain that the approximation fails by 300 K, as it does near a soft mode or in a very anharmonic crystal.", "Taken at face value it gives a mean linear coefficient of 62.1 × 10⁻⁶/K.", "Without the expansion there are no totals, and the values at a fixed lattice aren't those of a real crystal.", "Halving that mesh moves the shifts at 0 and 300 K by 36 and 12 meV, and the slope by 0.12 meV/K.", "In a first supercell, of 56 atoms, a phonon branch came out imaginary or nearly so between the calculated wave vectors, so the run was repeated in one of 112 atoms, whose result this is.", "In the first supercell the gap's shifts at a fixed lattice, at 0 and 300 K, were −294 and −542 meV, with a slope of −1.223 meV/K, and may be far off.", "In VASP's runs for the vibrations, the gap between the wave vectors of the ground state's edges is 3.52 eV before any shift."]}, "run_times": {"this_property": ["Our DFT code, r²SCAN single point (28 atoms, 18 k-points): 19 s on 4 vCPUs (Intel Xeon).", "Our DFT code, r²SCAN DFPT permittivity and Born charges with their ground state (28 atoms, 18 k-points, further k-points of its own for the field's response): 34 s on 16 vCPUs (AMD EPYC).", "The learned potential PET-OMAD, relaxation, and quasi-harmonic phonons in supercells (28-atom unit cell): 3.0 min on 16 vCPUs (Intel Xeon).", "Our DFT code, r²SCAN single point with band energies, 3 runs (28 atoms, 18 k-points): from 13 s (bands at 20 k-points) to 27 s (bands at 16 k-points) on 16 vCPUs, summing to 59 s.", "Our DFT code, r²SCAN single point with band energies (28 atoms, 18 k-points, bands at 1 k-point): 26 s on 4 vCPUs (AMD EPYC)."]}}